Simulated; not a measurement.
{"formula": "Ba3TaO6", "space_group": "C2/m", "property": "band gap", "method": {"name": "HSE06, without phonons or spin–orbit coupling", "program": "dft", "known_error": "We have no test on such magnets, and in our tests on 44 magnetic insulators of 3d metals HSE06 missed the measured gap by 0.7 eV on average."}, "notes": ["HSE06 with spin–orbit coupling isn't set up here for magnets.", "Spin–orbit coupling, which is left out, may change this gap.", "Coordinates of k are in the reciprocal axes of the conventional cell.", "The remaining notes are on the crystal's structure and ground state.", "Without a U, r²SCAN can turn an insulating oxide or halide with moments into a metal.", "r²SCAN can give a metal moments that are too large, or that the real one lacks, and can choose the wrong order."], "caution": "The crystal's structure or ground state is in some doubt; see the notes after the results.", "values": {"band_gap_eV": 0.37, "gap_type": "direct", "valence_top_at": "zone-boundary point k = (1, 0, 0)", "conduction_bottom_at": "zone-boundary point k = (1, 0, 0)", "least_direct_gap_eV": 0.37, "band_gap_with_spin_orbit_eV": null, "sizes_of_the_largest_moments_within_atomic_spheres_μB": {"O": 0.29}}, "structure": {"cell": {"a": 10.619, "b": 6.17, "c": 6.361, "beta": 122.88}, "sites": [["Ba", "2a", 0, 0, 0], ["Ba", "4i", 0.2412, 0, 0.7218], ["Ta", "2d", 0, 0.5, 0.5], ["O", "4i", 0.2928, 0, 0.1888], ["O", "8j", 0.064, 0.2738, 0.3538]], "relaxed_in": "r²SCAN", "starting_structure": "a calculated one from the Alexandria database"}, "ground_state": {"method": "r²SCAN", "program": "dft", "energy_above_hull_meV_per_atom": 104, "band_gap_eV": 0.0, "band_gap_with_spin_orbit_eV": 0.0, "magnetic_order": "ferromagnetic", "kind_of_order_is_decided_in_this_method": false}, "notes_on_the_results": {"notes": ["Both edges belong to the minority spin.", "The remaining notes are on the crystal's structure and ground state.", "The magnetic order is undecided, since the lowest states are too close to rank with confidence."]}, "run_times": {"this_property": ["HSE06 single point with band energies, 2 runs (10 atoms, 105 k-points, spin-polarised): 33 s (bands at 11 k-points) and 43 s (bands at 5 k-points) on 16 vCPUs (AMD EPYC).", "PBEsol+U single point (10 atoms, 16 k-points, spin-polarised): 5 s on 4 vCPUs (AMD EPYC).", "HSE06 single point (10 atoms, 105 k-points, spin-polarised): 2.2 min on 16 vCPUs (AMD EPYC).", "Together these used 57 vCPU-minutes."]}}